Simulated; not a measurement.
{"formula": "BaGa2SiS6", "space_group": "P1", "property": "surface energy and band edges", "of": {"face": "(2 0 -1)", "terminations": ["2 S (out of 3 S), with BaS3 at 0.21 Å beneath it as cut", "S (out of 3 S), with Ga at 1.98 Å beneath it as cut"]}, "method": {"name": "r²SCAN on a slab", "program": "dft"}, "notes": ["The cut shares one plane's atoms unevenly between the two sides, and a face that ends in a whole plane can have very different values.", "The slab's two sides differ, so its energy and stress are their means, and any pair of numbers is in the order of the terminations.", "The slab is bare and stoichiometric. A learned potential (PET-OMat) chose its cut.", "The remaining notes are on the crystal's structure and ground state.", "The gap in r²SCAN is typically 20 to 30% too narrow, by our tests."], "caution": "Some of these results are doubtful; see the notes after them.", "structure": {"cell": {"a": 6.167, "b": 6.251, "c": 6.412, "alpha": 99.25, "beta": 104.03, "gamma": 98.06}, "sites": [["Ba", "1a", 0, 0, 0], ["Ga", "1a", 0.5269, 0.3882, 0.8246], ["Ga", "1a", 0.7881, 0.527, 0.418], ["Si", "1a", 0.3709, 0.8157, 0.5566], ["S", "1a", 0.1132, 0.5954, 0.2998], ["S", "1a", 0.2443, 0.1177, 0.5805], ["S", "1a", 0.4237, 0.7284, 0.8695], ["S", "1a", 0.5669, 0.2587, 0.1388], ["S", "1a", 0.6794, 0.8636, 0.4655], ["S", "1a", 0.8668, 0.4395, 0.7527]], "relaxed_in": "r²SCAN", "starting_structure": "a calculated one from the Materials Project", "slab": {"atoms": 60, "thickness_A": 17.9, "surface_cell": {"a": 6.25, "b": 12.81, "gamma": 103.2}}}, "values": {"mean_surface_energy_J_per_m2": null, "ionisation_energy_eV": null, "electron_affinity_eV": null}, "ground_state": {"method": "r²SCAN", "program": "dft", "energy_above_hull_meV_per_atom": 0, "magnetic_order": "none"}, "notes_on_the_results": {"notes": ["As cut, the slab has an electric field inside, from a polar cut or from charge that passes between its sides, and it wasn't relaxed. Another termination of this face needn't have one. Such a field tilts a slab's levels, and makes its energy depend on its thickness. So its figures are unreliable, and none is given as a value.", "The cut breaks 7.7 Ba–S (3.42 to 3.55 Å) and 3.8 Ga–S (2.24 to 2.32 Å) bonds per nm², besides 2.6 Ba–S (4.09 Å) contacts, for the two new faces together."], "on_the_method": {"known_error": "None applies, since it gives no value."}}, "run_times": {"this_property": ["The learned potential PET-OMat, first guess at the structure, which DFT may not use (10 atoms): 10 s on 4 vCPUs (Intel Xeon).", "The learned potential PET-OMat, screening and relaxations of candidate slabs, 4 runs (at most 128 atoms): from 72 s (1 face) to 9.8 min (20 faces) on 16 vCPUs, summing to 15 min.", "r²SCAN single point, 15 runs: from 10 s (40 atoms, 6 k-points, cell with vacuum) to 4.4 min (60 atoms, 45 k-points, cell with vacuum) on 16 vCPUs, summing to 21 min.", "r²SCAN single point, 6 runs: from 16 s (10 atoms, 4×4×4 k-mesh) to 64 s (30 atoms, 16 k-points, cell with vacuum) on 4 vCPUs, summing to 3.5 min.", "r²SCAN relaxation in a fixed cell (30 atoms, 9 k-points, cell with vacuum, 5 steps): 4 s on one H100 GPU.", "r²SCAN relaxation in a fixed cell, 3 runs (cell with vacuum): from 20 s (40 atoms, 6 k-points, 7 steps) to 62 s (60 atoms, 6 k-points, 11 steps) on 16 vCPUs, summing to 1.8 min.", "r²SCAN single point with band energies, 2 runs (cell with vacuum): 28 s (40 atoms, 16 k-points, bands at 20 k-points) and 3.9 min (60 atoms, 15 k-points, bands at 17 k-points) on 16 vCPUs.", "r²SCAN single point with band energies, 2 runs (10 atoms, bands at 1 k-point): 14 s (36 k-points) and 20 s (3×3×3 k-mesh) on 4 vCPUs (Intel Xeon).", "HSE06 single point with band energies (10 atoms, 3×3×3 k-mesh, bands at 7 k-points): 21 s on 16 vCPUs (Intel Xeon).", "HSE06 single point, 2 runs (cell with vacuum): 41 s (30 atoms, 4 k-points) and 2.5 min (40 atoms, 6 k-points) on 16 vCPUs (Intel Xeon).", "Together these used 12 vCPU-hours and 4 s of an H100.", "These runs were for 4 cuts of its faces together."]}}